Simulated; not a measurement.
{"formula": "Tl2PbIn2I6", "space_group": "C2/m", "property": "relaxed structure and formation energy", "method": {"name": "r²SCAN+rVV10", "program": "dft"}, "notes": ["DFT took every step of the relaxation. No distortion of lower symmetry was looked for, except any that an order of spins or orbitals brings, so the crystal may be unstable against one.", "The values with spin–orbit coupling rest on a further run, with no atom moved. All the others leave it out. In our tests on four compounds of Pb, formation energies lay 0.12 eV per atom below measured enthalpies on average without the coupling, and 0.03 below with it.", "The hull is built from a list of measured and predicted phases of these elements, in the same method. Most of those were relaxed by a learned potential and then loosely by DFT, which in a few left the potential's cell as it was.", "Without spin–orbit coupling, which lowers free atoms of Tl, Pb, Bi and Po, the cohesive energy is too high.", "A label such as I1 counts that element's sites, in the structure's order.", "The formation energy is relative to hcp Tl, fcc Pb, fcc In and solid I₂.", "Our list of phases has no other structure of this formula, so none was compared.", "Without spin–orbit coupling, the gap in r²SCAN+rVV10 of a compound of Pb, Bi or Po can be far wider than the real one, as it is in PbTe and Bi₂Te₃.", "With spin–orbit coupling a gap in r²SCAN+rVV10 is usually too narrow, so it needn't be nearer the real one than the gap without."], "structure": {"cell": {"a": 8.292, "b": 14.521, "c": 8.326, "beta": 110.94}, "sites": [["Tl", "4g", 0, 0.1709, 0], ["Pb", "2c", 0, 0, 0.5], ["In", "4h", 0, 0.3284, 0.5], ["I", "4i", 0.2388, 0, 0.2622], ["I", "8j", 0.2518, 0.1518, 0.7501]], "relaxed_in": "r²SCAN+rVV10", "before_relaxation": {"source": "a calculated one from the Alexandria database", "space_group": "C2/m", "cell": {"a": 8.727, "b": 14.445, "c": 8.555, "beta": 108.96}, "sites": [["Tl", "4g", 0, 0.1734, 0], ["Pb", "2c", 0, 0, 0.5], ["In", "4h", 0, 0.3358, 0.5], ["I", "4i", 0.2216, 0, 0.2558], ["I", "8j", 0.233, 0.1593, 0.7326]]}}, "values": {"formation_energy_eV_per_atom": -0.607, "energy_above_hull_meV_per_atom": 51, "cohesive_energy_eV_per_atom": 2.59, "band_gap_eV": 1.81, "gap_is_direct": false, "least_direct_gap_eV": 1.9, "density_g_per_cm3": 5.7, "volume_Å3_per_atom": 42.56, "magnetic_order": "none", "formation_energy_with_spin_orbit_eV_per_atom": -0.548, "band_gap_with_spin_orbit_eV": 1.33, "least_direct_gap_with_spin_orbit_eV": 1.43, "dimensions_of_bonding": 3, "is_polar": false, "nearest_neighbours_Å": {"Pb–I": 3.23, "In–I": 3.42, "Tl–I": 3.43}, "neighbours": {"Tl": "6 I (2 at 3.43, 2 at 3.44 and 2 at 3.48 Å) [TlI₆ octahedron, angles 84 to 94°]", "Pb": "6 I (4 at 3.23 and 2 at 3.26 Å) [PbI₆ octahedron, angles 86 to 94°]", "In": "6 I (2 at 3.42, 2 at 3.43 and 2 at 3.49 Å) [InI₆ octahedron, angles 84 to 94°]", "I1": "1 Pb at 3.26 Å, 2 Tl at 3.43 Å and 2 In at 3.43 Å", "I2": "1 Pb at 3.23 Å, 2 In at 3.42 and 3.49 Å and 2 Tl at 3.44 and 3.48 Å"}, "lowest_mixture_of_other_formulas": [{"formula": "InI", "space_group": "Cmcm", "share_of_atoms": 0.364, "formation_energy_eV_per_atom": -0.522, "structure_is_from": "the Materials Project"}, {"formula": "Tl4PbI6", "space_group": "Pbam", "share_of_atoms": 0.333, "formation_energy_eV_per_atom": -0.736, "structure_is_from": "the Materials Project"}, {"formula": "TlPbI3", "space_group": "Cmcm", "share_of_atoms": 0.303, "formation_energy_eV_per_atom": -0.735, "structure_is_from": "the Materials Project"}], "energy_above_that_mixture_meV_per_atom": 51}, "notes_on_the_results": {"notes": ["Through its 6 I, Tl shares edges with 3 Tl, 2 Pb and 4 In, and corners with 2 Pb and 4 In. Through its 6 I, Pb shares edges with 4 Tl and 6 In, and corners with 4 Tl. Through its 6 I, In shares edges with 4 Tl, 3 Pb and 3 In, and corners with 4 Tl.", "No moments survive from a start with parallel spins.", "The band gap is indirect, from a point near k = (0.6, 0.07, −0.53) to the zone-boundary point k = (0, 1, 0). The least direct gap lies at the zone-boundary point k = (0, 1, 0). Here k is in the reciprocal axes of the conventional cell."], "on_the_method": {"known_error": "On compounds with a large volume per atom in our tests, it missed measured formation enthalpies by 0.06 eV per atom and volumes by 1.7% on average. Its competing phases and elements may have used any of our builds. Put on one zero, their energies agreed within 0.13 meV per atom in nine of ten, but about one magnetic run in fifty ended in another state."}}, "run_times": {"relaxation_and_ground_state": ["The learned potential PET-MAD, first guess at the structure, which DFT may not use (11 atoms): 17 s on 4 vCPUs (AMD EPYC).", "r²SCAN+rVV10 single point, 3 runs (11 atoms): from 16 s (20 k-points) to 34 s (3×3×3 k-mesh, spin-polarised) on 4 vCPUs (Intel Xeon), summing to 71 s.", "r²SCAN+rVV10 relaxation, 6 runs (11 atoms): from 8 s (16 k-points, 6 steps) to 17 s (3×3×3 k-mesh, 7 steps) on 16 vCPUs (Intel Xeon), summing to 77 s.", "r²SCAN+rVV10 single point with band energies, 2 runs (11 atoms, 3×3×3 k-mesh): 8 s (bands at 33 k-points) and 19 s (bands at 75 k-points) on 16 vCPUs (Intel Xeon).", "r²SCAN+rVV10+SOC single point with band energies, 2 runs (11 atoms, 20 k-points): 18 s (with a search for the band edges over many further k-points) and 42 s (bands at 8 k-points) on 16 vCPUs.", "Together these used 50 vCPU-minutes."]}}